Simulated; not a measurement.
{"formula": "Tl3PS4", "space_group": "Pnma", "property": "the gap, split-off energies, and Rashba and valley splittings of an insulator", "method": {"name": "a study of the band edges with spin–orbit coupling, starting from the crystal as relaxed in r²SCAN+rVV10", "program": "dft", "settings": {"functional": "r2SCAN"}, "run_in": "r²SCAN with spin–orbit coupling", "as_run": ["The DFT code calculated the crystal again in r²SCAN with spin–orbit coupling, self-consistently and with no atom moved."], "in_general": "The DFT code finds the band edges self-consistently with spin–orbit coupling, on the ground state's structure. A Rashba or other linear coefficient is half the slope at which the spins' branches part, from where time reversal joins them. In r²SCAN, split-off energies lie typically 5% under the measurements in Carrier and Wei (arXiv:cond-mat/0403409). One giant Rashba splitting matches Sakano's photoemission (arXiv:1205.3005). The gaps are too narrow. The DFT code gives the levels and spins. Our own scripts take their differences and slopes, and take the crystal field out of a split-off energy by Hopfield's model."}, "notes": ["The DFT code calculated the crystal again in r²SCAN with spin–orbit coupling, self-consistently and with no atom moved.", "The crystal has an inversion, which with time reversal keeps every level twofold, so no band's spins are split."], "structure": {"cell": {"a": 8.758, "b": 10.754, "c": 8.992}, "sites": [["Tl", "4c", 0.1172, 0.25, 0.1114], ["Tl", "8d", 0.0571, 0.5474, 0.3029], ["P", "4c", 0.2222, 0.25, 0.5284], ["S", "4c", 0.0068, 0.25, 0.4396], ["S", "4c", 0.2003, 0.25, 0.7576], ["S", "8d", 0.161, 0.5939, 0.9659]], "relaxed_in": "r²SCAN+rVV10", "starting_structure": "a measured one from the Crystallography Open Database"}, "values": {"band_gap_with_spin–orbit_coupling_in_r²SCAN_in_eV": 2.06, "split-off_energy_of_the_valence_edge_in_r²SCAN_in_eV": null, "spin_splitting_at_the_valence_edge_in_r²SCAN_in_meV": 0, "linear_coefficient_of_the_valence_edge's_spin_splitting_in_r²SCAN_in_eV_Å": 0, "share_of_Rashba's_pattern_in_the_valence_edge's_spins_in_r²SCAN_in_%": 0, "share_of_the_valence_edge's_spins_on_one_axis_in_r²SCAN_in_%": null, "overall_share_of_the_valence_edge's_spins_on_one_axis_in_r²SCAN_in_%": null, "split-off_energy_of_the_conduction_edge_in_r²SCAN_in_eV": null, "spin_splitting_at_the_conduction_edge_in_r²SCAN_in_meV": 0, "linear_coefficient_of_the_conduction_edge's_spin_splitting_in_r²SCAN_in_eV_Å": 0, "share_of_Rashba's_pattern_in_the_conduction_edge's_spins_in_r²SCAN_in_%": 0, "share_of_the_conduction_edge's_spins_on_one_axis_in_r²SCAN_in_%": null, "overall_share_of_the_conduction_edge's_spins_on_one_axis_in_r²SCAN_in_%": null, "valley_splitting_of_the_valence_edge_in_r²SCAN_in_meV": 0}, "notes_on_the_results": {"notes": ["Band gap with the coupling: 2.06 eV, indirect, from a point near k = (0, 0, 0.17) to a point near k = (0.25, 0, 0), against 2.23 eV without it. At the valence edge's k-point the direct gap is only 10 meV wider. Here k is in the reciprocal axes of the conventional cell.", "Without the coupling, neither edge is a threefold level that lies clear of the other bands, so no split-off energy is given."]}, "run_times": {"this_calculation": ["r²SCAN single point (32 atoms, 3×3×3 k-mesh): 20 s on 4 vCPUs (AMD EPYC).", "r²SCAN single point (32 atoms, 54 k-points): 8 s on 16 vCPUs (AMD EPYC).", "r²SCAN single point with band energies, 2 runs (32 atoms, 3×3×3 k-mesh): 11 s (bands at 17 k-points) and 36 s (bands at 48 k-points) on 16 vCPUs.", "r²SCAN+SOC single point with band energies (32 atoms, 3×3×3 k-mesh, with a search for the band edges over many further k-points): 36 s on 16 vCPUs (AMD EPYC).", "Together these used 26 vCPU-minutes."]}}